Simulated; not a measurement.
{"formula": "CaN2F2", "space_group": "C2/m", "property": "lattice thermal conductivity", "of": {"temperature_K": 300}, "method": {"name": "harmonic phonons by finite displacements in r²SCAN+rVV10", "program": "Our DFT code for the forces and phonopy 4.13 for the interpolation, with our own scripts for the force constants and sums", "known_error": "In our tests of r²SCAN, 11 of 136 crystals with a measured structure had an imaginary mode, and in 7 crystals whose lowest mode was at 20i to 73i cm⁻¹, VASP's lay within 9 cm⁻¹ of it."}, "notes": ["Wavevectors q are in the reciprocal axes of the conventional cell.", "The remaining notes are on the crystal's structure and ground state.", "The gap in r²SCAN+rVV10 is typically 20 to 30% too narrow, by our tests."], "caution": "Some of these results are doubtful; see the notes after them.", "values": {"conductivity_W_per_m_K": null}, "structure": {"cell": {"a": 6.192, "b": 3.591, "c": 7.591, "beta": 99.43}, "sites": [["Ca", "2a", 0, 0, 0], ["N", "4i", 0.4417, 0, 0.4375], ["F", "4i", 0.3088, 0, 0.8754]], "relaxed_in": "r²SCAN+rVV10", "starting_structure": "a calculated one from the Alexandria database"}, "ground_state": {"method": "r²SCAN+rVV10", "program": "our DFT code", "energy_above_hull_meV_per_atom": 123, "magnetic_order": "none"}, "notes_on_the_results": {"notes": ["No conductivity was calculated, since the Boltzmann equation needs every phonon to be real.", "There are imaginary modes at 3 of the 14 wavevectors that were calculated. The lowest calculated mode is 27i cm⁻¹ at q = (1, 0, 1/2). It has 51% of its kinetic energy on N, 34% on Ca and 14% on F. N moves furthest. So the crystal would distort at 0 K, unless zero-point motion prevents it. Heat can make such a structure stable, which harmonic phonons can't show."]}, "run_times": {"this_property": ["Our DFT code, r²SCAN+rVV10 single point, 49 runs: from 7 s (5 atoms, 128 k-points) to 22 s (10 atoms, 64 k-points) on 4 vCPUs (Intel Xeon), summing to 12 min.", "Our DFT code, r²SCAN+rVV10 single point, 50 runs (20 atoms, 32 k-points): 5 to 14 s each on 16 vCPUs (Intel Xeon), summing to 6.9 min.", "Our DFT code, r²SCAN DFPT permittivity and Born charges with their ground state (5 atoms, 128 k-points, further k-points of its own for the field's response): 12 s on 4 vCPUs (Intel Xeon).", "phonopy, phonon spectrum and thermal properties from given force constants (5 atoms): 2 s on 4 vCPUs (Intel Xeon).", "phonopy, phonon density of states from given force constants (5 atoms): 2 s on 4 vCPUs (Intel Xeon).", "Together these used 2.6 vCPU-hours."]}}